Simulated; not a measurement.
{"material": "amorphous Si₇₇Ti₂₃ oxide", "nominal_atomic_percent": {"O": 66.67, "Si": 25.67, "Ti": 7.67}, "how_its_cells_were_made": "The learned potential PET-MAD-S 1.6 cooled 6 melts of about 102 atoms (starting temperature 4000 to 4400 K) at 89 to 97 K/ps, with its pressure corrected to DFT's, to 45% of their starting temperature, and then to 300 K in a few ps. VASP, in r²SCAN+rVV10 without spin, then relaxed each glass's atoms and volume at 0 K. Springs kept the hot anions from pairing. So fast a quench leaves more disorder than a real glass has, and the composition may really crystallise or unmix.", "cells": 6, "density": {"method": "The volume that VASP's r²SCAN+rVV10 gave after the learned potential's quench.", "known_error": "It was 4% from the measured density (root mean square) in 45 oxide glasses and dense films.", "g_per_cm3": 2.45}, "thermal_conductivity": {"method": "Calculated by the harmonic theory of Allen and Feldman, in r²SCAN+rVV10 without spin, by our plane-wave PAW DFT code. That relaxed each cell's atoms again at its volume, to 0.003 eV/Å, and found its force constants by perturbation theory, at 500 eV and Γ. They were interpolated to 4×4×4 wavevectors, with the long-ranged forces of the Born charges. A mode's diffusivity sums its couplings to the others by the heat flux, and we gave that sum's delta function a Gaussian's standard deviation of 1.4 meV, which is four spacings of the lower half of the modes. The modes have Bose–Einstein statistics, and the structure is frozen at every temperature. Anharmonicity, the long free paths of sound waves, any electrons' heat and a film's interfaces are left out.", "known_error": "It usually reads low, and it failed its check on films. For about 55 bulk oxide glasses at room temperature, it gave a median 0.8 of the measured value, and 0.65 to 1.1 for eight in ten. About a quarter of those were measured as diffusivities, which we multiplied by our own heat capacities. For 19 oxide and nitride films the median was 0.8 too, but that range was 0.5 to 1.6, and it predicted the changes between one laboratory's films no better than assuming none. In–Zn and In–Ga–Zn oxides read 0.45 to 0.75, and no oxide of Hf or Zr could be checked. Other temperatures are nearly unchecked, and the cold values can be much lower still, as Si₃N₄'s was at 100 K.", "numerical_tests": "In tests on three to fourteen oxide cells each, other k-points, a higher cutoff or HSE06 moved the value at 300 K by under 2%. Twice the atoms moved Al₂O₃'s by 2%, and SiO₂'s by −1 ± 8%. VASP's force constants, with our own sum, agreed within 3% in two cells.", "cautions": ["Some of these results are doubtful; see the notes after them."], "at_300_k_w_per_m_k": 0.87, "its_standard_error_over_the_cells": 0.04, "by_cell_at_300_k_w_per_m_k": {"1": 0.799, "2": 0.975, "3": 0.944, "4": 0.896, "5": 0.865, "6": 0.742}, "thermal_diffusivity_at_300_k_mm2_per_s": 0.497, "by_temperature_w_per_m_k": {"100 K": 0.448, "150 K": 0.614, "200 K": 0.727, "250 K": 0.809, "300 K": 0.87, "400 K": 0.955, "500 K": 1.01, "600 K": 1.04}, "notes_on_the_results": {"cautions": ["In cells 4 and 5, some interpolated modes away from Γ are imaginary, and are left out."]}}, "minimum_thermal_conductivity": {"method": "Cahill and Pohl's formula, for comparison, with the speeds of sound from Voigt's averages of VASP's r²SCAN+rVV10 elastic constants. For those a learned potential proposed how the ions follow a strain.", "known_error": "For about 75 oxides and nitrides, the value at 300 K was a median 1.0 times the measured one, and 0.7 to 1.6 for eight in ten. Such cells' Young's moduli average about a fifth under the measured ones, so the speeds are probably a tenth low.", "longitudinal_and_transverse_speeds_km_per_s": [5.43, 3.21], "at_300_k_w_per_m_k": 0.97, "at_high_temperature_w_per_m_k": 1.1}, "thermodynamics": {"method": "Our harmonic sums over the same r²SCAN+rVV10 modes of our DFT code, at constant volume.", "known_error": "They weren't checked against measurements. They leave out anharmonicity, expansion, the glass transition and the configurational entropy.", "heat_capacity_j_per_g_k": {"100 K": 0.263, "150 K": 0.408, "200 K": 0.529, "250 K": 0.63, "300 K": 0.714, "400 K": 0.84, "500 K": 0.924, "600 K": 0.981}, "vibrational_entropy_at_300_k_j_per_k_and_mole_of_atoms": 15.0, "zero_point_energy_mev_per_atom": 98.2}, "vibrations": {"method": "Our sums over the same harmonic r²SCAN+rVV10 modes and Allen–Feldman diffusivities of our DFT code, with the cells pooled. A participation ratio is 1 where all atoms share a mode's energy equally.", "known_error": "They weren't checked against measurements. In four cells of various glasses, VASP's wavenumbers agreed within about 5 cm⁻¹ (root mean square). So small a cell describes the lowest band poorly, and overstates a localised mode's participation ratio.", "columns": ["per cent of the modes", "their mean diffusivity in mm²/s", "per cent of the conductivity at 300 K", "their mean participation ratio at Γ", "per cent of the infrared intensity at Γ, by the Born charges of every cell"], "by_wavenumber_per_cm": {"0 to 100": [6.7, 0.872, 18.8, 0.47, 0.1], "100 to 200": [12.4, 0.748, 28.9, 0.5, 0.4], "200 to 300": [12.7, 0.568, 20.9, 0.46, 1.4], "300 to 400": [13.6, 0.4, 14.2, 0.46, 5.1], "400 to 500": [10.8, 0.291, 7.2, 0.42, 10.0], "500 to 600": [6.0, 0.265, 3.0, 0.35, 4.1], "600 to 700": [6.0, 0.26, 2.4, 0.3, 5.7], "700 to 800": [6.9, 0.213, 1.8, 0.26, 7.2], "800 to 900": [5.6, 0.135, 0.7, 0.18, 10.6], "900 to 1000": [5.1, 0.193, 0.7, 0.16, 22.9], "1000 to 1100": [7.0, 0.2, 0.7, 0.2, 21.3], "1100 to 1200": [5.9, 0.267, 0.6, 0.17, 9.1], "1200 to 1300": [1.5, 0.188, 0.1, 0.07, 2.0]}}, "dielectric_response": {"method": "Perturbation theory in r²SCAN+rVV10 by our DFT code, on a shifted 2×2×2 mesh, with the ions' part from the harmonic modes at Γ. One soft mode can dominate that part in a cell, so these are medians over every cell.", "known_error": "These weren't themselves checked against measurements. In 356 oxide cells both constants were a median 2% above those of a method in VASP, whose static constant erred by about 25% against measured oxides. That one was 1.6 to 1.8 times too high for five of nine films with much La or Zr, and only 0.4 to 0.6 of the four highest measured constants, those of Nb₂O₅, SrTa₂O₆, LaLuO₃ and a bismuth borate.", "electronic_dielectric_constant": 2.51, "static_dielectric_constant": 5.22, "mean_born_charges_e": {"O": -1.76, "Si": 3.44, "Ti": 3.77}}, "run_times": ["r²SCAN+rVV10 relaxation, perturbation theory with a field and Allen–Feldman sums in our DFT code, 6 runs (99 to 102 atoms): 440 to 797 s each on 16 vCPUs (AMD EPYC)."]}